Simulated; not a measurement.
{"formula": "C5H9N2O8Y", "space_group": "C222_1", "property": "infrared spectrum", "method": {"name": "r²SCAN+rVV10, from the harmonic vibrations at Γ and the Born charges, with the response to a field in r²SCAN", "program": "dft", "known_error": "In our tests of r²SCAN on 200 measured infrared and Raman lines of 41 crystals, half of the frequencies were within 1.6% and nine in ten within 7%, soft ones worst, but no intensity was compared with a measurement."}, "notes": ["By symmetry, the optical modes are 34A, seen in Raman spectra alone; and 40B1 + 35B2 + 38B3, seen in both Raman and infrared spectra.", "Only a few kinds of bond are examined in naming a mode's motion, so it may also stretch others.", "The lines are at their harmonic, transverse frequencies. Stability away from Γ wasn't calculated. Intensities are areas, averaged over directions and for a mole of the formula as it's written. A relative one has the largest as 100, and is null where symmetry forbids the line. Brackets give the direction of the field that is absorbed. Only the main shares of the kinetic energy are given.", "Harmonic stretches of bonds to H lie several per cent above the real ones.", "The remaining notes are on the crystal's structure and ground state.", "The gap in r²SCAN+rVV10 is typically 20 to 30% too narrow, by our tests."], "caution": "Some of these results are doubtful; see the notes after them.", "values": {"infrared_active_lines": 113, "strongest_line_cm-1": 3463, "its_intensity_km_per_mol": 1611, "total_intensity_km_per_mol": 14652, "highest_polar_longitudinal_frequency_cm-1": 3481, "lines": [{"frequency_cm-1": 33, "symmetry": "B3 (∥ a)", "relative_intensity": 0, "raman_active": true, "kinetic_energy": "O 58%, N 21%"}, {"frequency_cm-1": 48, "symmetry": "B1 (∥ c)", "relative_intensity": 0, "raman_active": true, "kinetic_energy": "O 36%, N 23%, C 20%"}, {"frequency_cm-1": 54, "symmetry": "B1 (∥ c)", "relative_intensity": 0, "raman_active": true, "kinetic_energy": "O 32%, N 31%"}, {"frequency_cm-1": 70, "symmetry": "A", "relative_intensity": null, "raman_active": true, "kinetic_energy": "O 56%, C 28%", "motion": "shifts HCO₂ groups"}, {"frequency_cm-1": 75, "symmetry": "B3 (∥ a)", "relative_intensity": 1, "raman_active": true, "kinetic_energy": "C 43%, H 30%, N 25%"}, {"frequency_cm-1": 77, "symmetry": "A", "relative_intensity": null, "raman_active": true, "kinetic_energy": "O 50%, C 35%", "motion": "shifts HCO₂ groups"}, {"frequency_cm-1": 78, "symmetry": "B1 (∥ c)", "relative_intensity": 0, "raman_active": true, "kinetic_energy": "O 64%, C 16%", "motion": "shifts HCO₂ groups"}, {"frequency_cm-1": 79, "symmetry": "B1 (∥ c)", "relative_intensity": 0, "raman_active": true, "kinetic_energy": "N 42%, C 26%, O 15%"}, {"frequency_cm-1": 86, "symmetry": "B3 (∥ a)", "relative_intensity": 0, "raman_active": true, "kinetic_energy": "N 37%, O 23%, C 20%"}, {"frequency_cm-1": 91, "symmetry": "B2 (∥ b)", "relative_intensity": 0, "raman_active": true, "kinetic_energy": "O 60%, N 18%, C 16%"}, {"frequency_cm-1": 95, "symmetry": "B3 (∥ a)", "relative_intensity": 0, "raman_active": true, "kinetic_energy": "O 55%, C 19%"}, {"frequency_cm-1": 96, "symmetry": "A", "relative_intensity": null, "raman_active": true, "kinetic_energy": "O 44%, H 24%, C 19%", "motion": "turns HCO₂ groups"}, {"frequency_cm-1": 99, "symmetry": "B2 (∥ b)", "relative_intensity": 0, "raman_active": true, "kinetic_energy": "O 87%", "motion": "turns HCO₂ groups"}, {"frequency_cm-1": 101, "symmetry": "B1 (∥ c)", "relative_intensity": 0, "raman_active": true, "kinetic_energy": "O 55%, C 19%"}, {"frequency_cm-1": 104, "symmetry": "B3 (∥ a)", "relative_intensity": 0, "raman_active": true, "kinetic_energy": "N 34%, O 28%, C 19%"}, {"frequency_cm-1": 113, "symmetry": "B2 (∥ b)", "relative_intensity": 0, "raman_active": true, "kinetic_energy": "N 56%, O 17%, H 16%", "motion": "turns HC(NH₂)₂ groups"}, {"frequency_cm-1": 113, "symmetry": "A", "relative_intensity": null, "raman_active": true, "kinetic_energy": "O 41%, N 34%, C 17%"}, {"frequency_cm-1": 121, "symmetry": "B3 (∥ a)", "relative_intensity": 0, "raman_active": true, "kinetic_energy": "O 42%, C 23%, N 22%"}, {"frequency_cm-1": 125, "symmetry": "B1 (∥ c)", "relative_intensity": 0, "raman_active": true, "kinetic_energy": "C 39%, H 30%", "motion": "turns HCO₂ groups"}, {"frequency_cm-1": 127, "symmetry": "B1 (∥ c)", "relative_intensity": 2, "raman_active": true, "kinetic_energy": "N 54%", "motion": "shifts HC(NH₂)₂ groups"}, {"frequency_cm-1": 133, "symmetry": "B3 (∥ a)", "relative_intensity": 2, "raman_active": true, "kinetic_energy": "O 50%, N 23%"}, {"frequency_cm-1": 133, "symmetry": "B2 (∥ b)", "relative_intensity": 0, "raman_active": true, "kinetic_energy": "N 32%, C 24%, O 18%"}, {"frequency_cm-1": 143, "symmetry": "A", "relative_intensity": null, "raman_active": true, "kinetic_energy": "N 62%, O 20%", "motion": "turns HC(NH₂)₂ groups"}, {"frequency_cm-1": 154, "symmetry": "B2 (∥ b)", "relative_intensity": 0, "raman_active": true, "kinetic_energy": "O 62%, C 28%", "motion": "shifts HCO₂ groups"}, {"frequency_cm-1": 157, "symmetry": "A", "relative_intensity": null, "raman_active": true, "kinetic_energy": "O 49%, N 26%, C 17%"}, {"frequency_cm-1": 159, "symmetry": "B2 (∥ b)", "relative_intensity": 1, "raman_active": true, "kinetic_energy": "O 33%, C 28%, H 26%", "motion": "turns HCO₂ groups"}, {"frequency_cm-1": 161, "symmetry": "B3 (∥ a)", "relative_intensity": 5, "raman_active": true, "kinetic_energy": "O 62%, C 22%", "motion": "shifts HCO₂ groups"}, {"frequency_cm-1": 162, "symmetry": "B1 (∥ c)", "relative_intensity": 2, "raman_active": true, "kinetic_energy": "O 66%"}, {"frequency_cm-1": 166, "symmetry": "A", "relative_intensity": null, "raman_active": true, "kinetic_energy": "O 69%", "motion": "turns HCO₂ groups"}, {"frequency_cm-1": 168, "symmetry": "B2 (∥ b)", "relative_intensity": 10, "raman_active": true, "kinetic_energy": "O 53%, C 21%"}, {"frequency_cm-1": 169, "symmetry": "B1 (∥ c)", "relative_intensity": 0, "raman_active": true, "kinetic_energy": "O 73%"}, {"frequency_cm-1": 173, "symmetry": "B3 (∥ a)", "relative_intensity": 0, "raman_active": true, "kinetic_energy": "O 62%, Y 21%", "motion": "turns HCO₂ groups"}, {"frequency_cm-1": 179, "symmetry": "B1 (∥ c)", "relative_intensity": 4, "raman_active": true, "kinetic_energy": "O 52%, C 22%, Y 17%"}, {"frequency_cm-1": 183, "symmetry": "B2 (∥ b)", "relative_intensity": 3, "raman_active": true, "kinetic_energy": "O 48%, C 33%"}, {"frequency_cm-1": 186, "symmetry": "A", "relative_intensity": null, "raman_active": true, "kinetic_energy": "O 67%, C 21%", "motion": "shifts HCO₂ groups"}, {"frequency_cm-1": 190, "symmetry": "B3 (∥ a)", "relative_intensity": 8, "raman_active": true, "kinetic_energy": "O 60%, Y 18%, C 15%", "motion": "shifts HCO₂ groups"}, {"frequency_cm-1": 195, "symmetry": "B1 (∥ c)", "relative_intensity": 3, "raman_active": true, "kinetic_energy": "C 35%, H 34%, O 26%", "motion": "turns HCO₂ groups"}, {"frequency_cm-1": 199, "symmetry": "B1 (∥ c)", "relative_intensity": 3, "raman_active": true, "kinetic_energy": "O 51%, C 21%, H 21%", "motion": "turns HCO₂ groups"}, {"frequency_cm-1": 206, "symmetry": "B3 (∥ a)", "relative_intensity": 0, "raman_active": true, "kinetic_energy": "C 29%, H 28%, O 27%", "motion": "turns HCO₂ groups"}, {"frequency_cm-1": 211, "symmetry": "A", "relative_intensity": null, "raman_active": true, "kinetic_energy": "O 80%", "motion": "turns HCO₂ groups"}, {"frequency_cm-1": 212, "symmetry": "A", "relative_intensity": null, "raman_active": true, "kinetic_energy": "O 89%", "motion": "turns HCO₂ groups"}, {"frequency_cm-1": 216, "symmetry": "B2 (∥ b)", "relative_intensity": 3, "raman_active": true, "kinetic_energy": "O 77%", "motion": "turns HCO₂ groups"}, {"frequency_cm-1": 223, "symmetry": "B1 (∥ c)", "relative_intensity": 5, "raman_active": true, "kinetic_energy": "O 34%, Y 27%, C 23%", "motion": "turns HCO₂ groups"}, {"frequency_cm-1": 230, "symmetry": "B2 (∥ b)", "relative_intensity": 2, "raman_active": true, "kinetic_energy": "O 71%, C 15%", "motion": "turns HCO₂ groups"}, {"frequency_cm-1": 233, "symmetry": "B2 (∥ b)", "relative_intensity": 0, "raman_active": true, "kinetic_energy": "O 70%"}, {"frequency_cm-1": 234, "symmetry": "B3 (∥ a)", "relative_intensity": 0, "raman_active": true, "kinetic_energy": "O 79%", "motion": "shifts HCO₂ groups"}, {"frequency_cm-1": 234, "symmetry": "B1 (∥ c)", "relative_intensity": 0, "raman_active": true, "kinetic_energy": "O 66%, C 17%"}, {"frequency_cm-1": 237, "symmetry": "A", "relative_intensity": null, "raman_active": true, "kinetic_energy": "O 76%, C 15%"}, {"frequency_cm-1": 246, "symmetry": "B3 (∥ a)", "relative_intensity": 0, "raman_active": true, "kinetic_energy": "O 74%"}, {"frequency_cm-1": 249, "symmetry": "B3 (∥ a)", "relative_intensity": 0, "raman_active": true, "kinetic_energy": "O 55%, Y 33%"}, {"frequency_cm-1": 250, "symmetry": "B2 (∥ b)", "relative_intensity": 0, "raman_active": true, "kinetic_energy": "O 77%", "motion": "turns HCO₂ groups"}, {"frequency_cm-1": 260, "symmetry": "A", "relative_intensity": null, "raman_active": true, "kinetic_energy": "O 67%", "motion": "turns HCO₂ groups"}, {"frequency_cm-1": 262, "symmetry": "B1 (∥ c)", "relative_intensity": 0, "raman_active": true, "kinetic_energy": "O 94%", "motion": "turns HCO₂ groups"}, {"frequency_cm-1": 271, "symmetry": "B3 (∥ a)", "relative_intensity": 0, "raman_active": true, "kinetic_energy": "O 69%, C 17%", "motion": "turns HCO₂ groups"}, {"frequency_cm-1": 277, "symmetry": "B1 (∥ c)", "relative_intensity": 2, "raman_active": true, "kinetic_energy": "O 66%, Y 17%", "motion": "stretches Y–O"}, {"frequency_cm-1": 278, "symmetry": "A", "relative_intensity": null, "raman_active": true, "kinetic_energy": "O 58%, Y 34%", "motion": "stretches Y–O"}, {"frequency_cm-1": 279, "symmetry": "B1 (∥ c)", "relative_intensity": 0, "raman_active": true, "kinetic_energy": "O 78%"}, {"frequency_cm-1": 289, "symmetry": "B3 (∥ a)", "relative_intensity": 18, "raman_active": true, "kinetic_energy": "O 68%, Y 22%", "motion": "shifts HCO₂ groups"}, {"frequency_cm-1": 308, "symmetry": "B1 (∥ c)", "relative_intensity": 12, "raman_active": true, "kinetic_energy": "O 54%, C 20%, Y 18%", "motion": "shifts HCO₂ groups"}, {"frequency_cm-1": 310, "symmetry": "B2 (∥ b)", "relative_intensity": 19, "raman_active": true, "kinetic_energy": "O 59%, Y 29%", "motion": "shifts HCO₂ groups"}, {"frequency_cm-1": 311, "symmetry": "B3 (∥ a)", "relative_intensity": 0, "raman_active": true, "kinetic_energy": "H 43%, C 39%, N 15%", "motion": "turns HC(NH₂)₂ groups"}, {"frequency_cm-1": 312, "symmetry": "B1 (∥ c)", "relative_intensity": 2, "raman_active": true, "kinetic_energy": "H 37%, C 35%", "motion": "turns HC(NH₂)₂ groups"}, {"frequency_cm-1": 339, "symmetry": "B2 (∥ b)", "relative_intensity": 0, "raman_active": true, "kinetic_energy": "O 78%, C 20%", "motion": "shifts HCO₂ groups"}, {"frequency_cm-1": 520, "symmetry": "A", "relative_intensity": null, "raman_active": true, "kinetic_energy": "H 44%, N 32%, C 24%", "motion": "bends HC(NH₂)₂ groups"}, {"frequency_cm-1": 522, "symmetry": "B2 (∥ b)", "relative_intensity": 5, "raman_active": true, "kinetic_energy": "H 44%, N 32%, C 24%", "motion": "bends HC(NH₂)₂ groups"}, {"frequency_cm-1": 728, "symmetry": "B1 (∥ c)", "relative_intensity": 23, "raman_active": true, "kinetic_energy": "H 79%, N 16%", "motion": "bends HC(NH₂)₂ groups"}, {"frequency_cm-1": 738, "symmetry": "B2 (∥ b)", "relative_intensity": 0, "raman_active": true, "kinetic_energy": "H 86%", "motion": "bends HC(NH₂)₂ groups"}, {"frequency_cm-1": 770, "symmetry": "A", "relative_intensity": null, "raman_active": true, "kinetic_energy": "H 73%", "motion": "bends HC(NH₂)₂ groups"}, {"frequency_cm-1": 786, "symmetry": "B3 (∥ a)", "relative_intensity": 16, "raman_active": true, "kinetic_energy": "H 72%", "motion": "bends HC(NH₂)₂ groups"}, {"frequency_cm-1": 791, "symmetry": "B2 (∥ b)", "relative_intensity": 2, "raman_active": true, "kinetic_energy": "O 55%, H 28%, C 17%", "motion": "bends HCO₂ groups"}, {"frequency_cm-1": 794, "symmetry": "A", "relative_intensity": null, "raman_active": true, "kinetic_energy": "O 53%, H 30%, C 16%", "motion": "bends HCO₂ groups"}, {"frequency_cm-1": 797, "symmetry": "B3 (∥ a)", "relative_intensity": 0, "raman_active": true, "kinetic_energy": "O 72%, C 25%", "motion": "bends HCO₂ groups"}, {"frequency_cm-1": 801, "symmetry": "B1 (∥ c)", "relative_intensity": 3, "raman_active": true, "kinetic_energy": "O 73%, C 24%", "motion": "bends HCO₂ groups"}, {"frequency_cm-1": 801, "symmetry": "A", "relative_intensity": null, "raman_active": true, "kinetic_energy": "O 66%, C 24%", "motion": "bends HCO₂ groups"}, {"frequency_cm-1": 808, "symmetry": "A", "relative_intensity": null, "raman_active": true, "kinetic_energy": "O 64%, C 25%", "motion": "bends HCO₂ groups"}, {"frequency_cm-1": 808, "symmetry": "B3 (∥ a)", "relative_intensity": 0, "raman_active": true, "kinetic_energy": "O 60%, C 24%", "motion": "bends HCO₂ groups"}, {"frequency_cm-1": 809, "symmetry": "B2 (∥ b)", "relative_intensity": 7, "raman_active": true, "kinetic_energy": "O 71%, C 23%", "motion": "bends HCO₂ groups"}, {"frequency_cm-1": 824, "symmetry": "B2 (∥ b)", "relative_intensity": 0, "raman_active": true, "kinetic_energy": "H 72%, O 20%", "motion": "bends HC(NH₂)₂ groups"}, {"frequency_cm-1": 834, "symmetry": "A", "relative_intensity": null, "raman_active": true, "kinetic_energy": "H 72%, O 20%", "motion": "bends HC(NH₂)₂ groups"}, {"frequency_cm-1": 867, "symmetry": "B3 (∥ a)", "relative_intensity": 0, "raman_active": true, "kinetic_energy": "H 77%, C 19%", "motion": "bends HC(NH₂)₂ groups"}, {"frequency_cm-1": 871, "symmetry": "B1 (∥ c)", "relative_intensity": 1, "raman_active": true, "kinetic_energy": "H 79%, C 18%", "motion": "bends HC(NH₂)₂ groups"}, {"frequency_cm-1": 1057, "symmetry": "B3 (∥ a)", "relative_intensity": 0, "raman_active": true, "kinetic_energy": "H 78%", "motion": "bends HC(NH₂)₂ groups"}, {"frequency_cm-1": 1059, "symmetry": "B1 (∥ c)", "relative_intensity": 0, "raman_active": true, "kinetic_energy": "H 61%, C 32%", "motion": "bends HCO₂ groups"}, {"frequency_cm-1": 1059, "symmetry": "A", "relative_intensity": null, "raman_active": true, "kinetic_energy": "H 55%, C 39%", "motion": "bends HCO₂ groups"}, {"frequency_cm-1": 1061, "symmetry": "B3 (∥ a)", "relative_intensity": 0, "raman_active": true, "kinetic_energy": "H 64%, C 28%", "motion": "bends HCO₂ groups"}, {"frequency_cm-1": 1062, "symmetry": "B2 (∥ b)", "relative_intensity": 0, "raman_active": true, "kinetic_energy": "H 55%, C 39%", "motion": "bends HCO₂ groups"}, {"frequency_cm-1": 1063, "symmetry": "B1 (∥ c)", "relative_intensity": 1, "raman_active": true, "kinetic_energy": "H 80%", "motion": "bends HC(NH₂)₂ groups"}, {"frequency_cm-1": 1078, "symmetry": "B1 (∥ c)", "relative_intensity": 0, "raman_active": true, "kinetic_energy": "H 58%, C 36%", "motion": "bends HCO₂ groups"}, {"frequency_cm-1": 1078, "symmetry": "B2 (∥ b)", "relative_intensity": 0, "raman_active": true, "kinetic_energy": "H 58%, C 36%", "motion": "bends HCO₂ groups"}, {"frequency_cm-1": 1082, "symmetry": "B3 (∥ a)", "relative_intensity": 0, "raman_active": true, "kinetic_energy": "H 58%, C 37%", "motion": "bends HCO₂ groups"}, {"frequency_cm-1": 1082, "symmetry": "B1 (∥ c)", "relative_intensity": 0, "raman_active": true, "kinetic_energy": "H 58%, C 36%", "motion": "bends HCO₂ groups"}, {"frequency_cm-1": 1138, "symmetry": "B2 (∥ b)", "relative_intensity": 6, "raman_active": true, "kinetic_energy": "N 50%, H 47%", "motion": "bends HC(NH₂)₂ groups"}, {"frequency_cm-1": 1140, "symmetry": "A", "relative_intensity": null, "raman_active": true, "kinetic_energy": "N 51%, H 47%", "motion": "bends HC(NH₂)₂ groups"}, {"frequency_cm-1": 1147, "symmetry": "B1 (∥ c)", "relative_intensity": 2, "raman_active": true, "kinetic_energy": "H 86%", "motion": "bends HC(NH₂)₂ groups"}, {"frequency_cm-1": 1151, "symmetry": "B3 (∥ a)", "relative_intensity": 0, "raman_active": true, "kinetic_energy": "H 86%", "motion": "bends HC(NH₂)₂ groups"}, {"frequency_cm-1": 1355, "symmetry": "B1 (∥ c)", "relative_intensity": 0, "raman_active": true, "kinetic_energy": "H 81%", "motion": "bends HC(NH₂)₂ groups"}, {"frequency_cm-1": 1355, "symmetry": "B3 (∥ a)", "relative_intensity": 8, "raman_active": true, "kinetic_energy": "H 80%, N 16%", "motion": "bends HC(NH₂)₂ groups"}, {"frequency_cm-1": 1359, "symmetry": "B1 (∥ c)", "relative_intensity": 6, "raman_active": true, "kinetic_energy": "H 86%", "motion": "bends HCO₂ groups"}, {"frequency_cm-1": 1361, "symmetry": "B2 (∥ b)", "relative_intensity": 10, "raman_active": true, "kinetic_energy": "H 88%", "motion": "bends HCO₂ groups"}, {"frequency_cm-1": 1381, "symmetry": "B3 (∥ a)", "relative_intensity": 0, "raman_active": true, "kinetic_energy": "H 73%, O 20%", "motion": "bends HCO₂ groups"}, {"frequency_cm-1": 1382, "symmetry": "A", "relative_intensity": null, "raman_active": true, "kinetic_energy": "H 61%, O 26%", "motion": "bends HCO₂ groups"}, {"frequency_cm-1": 1387, "symmetry": "B1 (∥ c)", "relative_intensity": 17, "raman_active": true, "kinetic_energy": "H 60%, O 26%", "motion": "bends HCO₂ groups"}, {"frequency_cm-1": 1389, "symmetry": "B2 (∥ b)", "relative_intensity": 9, "raman_active": true, "kinetic_energy": "O 52%, C 37%", "motion": "stretches C–O symmetrically"}, {"frequency_cm-1": 1390, "symmetry": "A", "relative_intensity": null, "raman_active": true, "kinetic_energy": "O 51%, C 36%", "motion": "stretches C–O symmetrically"}, {"frequency_cm-1": 1391, "symmetry": "B2 (∥ b)", "relative_intensity": 2, "raman_active": true, "kinetic_energy": "H 65%, O 21%", "motion": "bends HCO₂ groups"}, {"frequency_cm-1": 1392, "symmetry": "B3 (∥ a)", "relative_intensity": 3, "raman_active": true, "kinetic_energy": "O 45%, C 30%, H 25%", "motion": "stretches C–O symmetrically"}, {"frequency_cm-1": 1396, "symmetry": "B1 (∥ c)", "relative_intensity": 0, "raman_active": true, "kinetic_energy": "H 43%, O 35%, C 22%"}, {"frequency_cm-1": 1397, "symmetry": "A", "relative_intensity": null, "raman_active": true, "kinetic_energy": "O 47%, C 33%, H 19%", "motion": "stretches C–O symmetrically"}, {"frequency_cm-1": 1401, "symmetry": "B3 (∥ a)", "relative_intensity": 8, "raman_active": true, "kinetic_energy": "H 78%, O 16%", "motion": "bends HCO₂ groups"}, {"frequency_cm-1": 1402, "symmetry": "B1 (∥ c)", "relative_intensity": 0, "raman_active": true, "kinetic_energy": "H 75%, O 18%", "motion": "bends HCO₂ groups"}, {"frequency_cm-1": 1402, "symmetry": "B2 (∥ b)", "relative_intensity": 14, "raman_active": true, "kinetic_energy": "O 44%, C 31%, H 24%", "motion": "stretches C–O symmetrically"}, {"frequency_cm-1": 1413, "symmetry": "A", "relative_intensity": null, "raman_active": true, "kinetic_energy": "C 38%, H 31%, N 16%"}, {"frequency_cm-1": 1415, "symmetry": "B2 (∥ b)", "relative_intensity": 1, "raman_active": true, "kinetic_energy": "H 39%, C 37%, N 19%"}, {"frequency_cm-1": 1421, "symmetry": "B3 (∥ a)", "relative_intensity": 14, "raman_active": true, "kinetic_energy": "O 58%, C 38%", "motion": "stretches C–O symmetrically"}, {"frequency_cm-1": 1430, "symmetry": "A", "relative_intensity": null, "raman_active": true, "kinetic_energy": "O 47%, C 38%", "motion": "stretches C–O symmetrically"}, {"frequency_cm-1": 1535, "symmetry": "B1 (∥ c)", "relative_intensity": 4, "raman_active": true, "kinetic_energy": "H 75%, C 20%", "motion": "bends HC(NH₂)₂ groups"}, {"frequency_cm-1": 1550, "symmetry": "B3 (∥ a)", "relative_intensity": 24, "raman_active": true, "kinetic_energy": "H 75%, C 21%", "motion": "bends HC(NH₂)₂ groups"}, {"frequency_cm-1": 1597, "symmetry": "B3 (∥ a)", "relative_intensity": 4, "raman_active": true, "kinetic_energy": "C 67%, O 22%", "motion": "stretches C–O antisymmetrically"}, {"frequency_cm-1": 1598, "symmetry": "B1 (∥ c)", "relative_intensity": 5, "raman_active": true, "kinetic_energy": "C 68%, O 24%", "motion": "stretches C–O antisymmetrically"}, {"frequency_cm-1": 1602, "symmetry": "B2 (∥ b)", "relative_intensity": 87, "raman_active": true, "kinetic_energy": "H 50%, C 28%"}, {"frequency_cm-1": 1603, "symmetry": "A", "relative_intensity": null, "raman_active": true, "kinetic_energy": "C 64%, O 21%", "motion": "stretches C–O antisymmetrically"}, {"frequency_cm-1": 1613, "symmetry": "B1 (∥ c)", "relative_intensity": 0, "raman_active": true, "kinetic_energy": "C 62%, O 21%, H 16%", "motion": "stretches C–O antisymmetrically"}, {"frequency_cm-1": 1625, "symmetry": "B1 (∥ c)", "relative_intensity": 99, "raman_active": true, "kinetic_energy": "C 68%, O 23%", "motion": "stretches C–O antisymmetrically"}, {"frequency_cm-1": 1626, "symmetry": "B3 (∥ a)", "relative_intensity": 79, "raman_active": true, "kinetic_energy": "C 61%, O 22%, H 16%", "motion": "stretches C–O antisymmetrically"}, {"frequency_cm-1": 1633, "symmetry": "B2 (∥ b)", "relative_intensity": 60, "raman_active": true, "kinetic_energy": "C 44%, H 33%, O 16%", "motion": "stretches C–O antisymmetrically"}, {"frequency_cm-1": 1637, "symmetry": "A", "relative_intensity": null, "raman_active": true, "kinetic_energy": "H 77%, N 16%", "motion": "bends HC(NH₂)₂ groups"}, {"frequency_cm-1": 1709, "symmetry": "B2 (∥ b)", "relative_intensity": 3, "raman_active": true, "kinetic_energy": "C 68%, O 30%", "motion": "stretches C–O antisymmetrically"}, {"frequency_cm-1": 1719, "symmetry": "B1 (∥ c)", "relative_intensity": 15, "raman_active": true, "kinetic_energy": "C 57%, N 27%, H 15%", "motion": "stretches C–N antisymmetrically"}, {"frequency_cm-1": 1739, "symmetry": "B3 (∥ a)", "relative_intensity": 27, "raman_active": true, "kinetic_energy": "C 55%, N 28%, H 17%", "motion": "stretches C–N antisymmetrically"}, {"frequency_cm-1": 2946, "symmetry": "A", "relative_intensity": null, "raman_active": true, "kinetic_energy": "H 93%", "motion": "stretches C–H"}, {"frequency_cm-1": 2947, "symmetry": "B3 (∥ a)", "relative_intensity": 1, "raman_active": true, "kinetic_energy": "H 93%", "motion": "stretches C–H"}, {"frequency_cm-1": 2947, "symmetry": "B1 (∥ c)", "relative_intensity": 4, "raman_active": true, "kinetic_energy": "H 92%", "motion": "stretches C–H"}, {"frequency_cm-1": 2951, "symmetry": "B2 (∥ b)", "relative_intensity": 11, "raman_active": true, "kinetic_energy": "H 92%", "motion": "stretches C–H"}, {"frequency_cm-1": 2965, "symmetry": "A", "relative_intensity": null, "raman_active": true, "kinetic_energy": "H 92%", "motion": "stretches C–H"}, {"frequency_cm-1": 2965, "symmetry": "B3 (∥ a)", "relative_intensity": 9, "raman_active": true, "kinetic_energy": "H 92%", "motion": "stretches C–H"}, {"frequency_cm-1": 2993, "symmetry": "B2 (∥ b)", "relative_intensity": 6, "raman_active": true, "kinetic_energy": "H 92%", "motion": "stretches C–H"}, {"frequency_cm-1": 2994, "symmetry": "A", "relative_intensity": null, "raman_active": true, "kinetic_energy": "H 92%", "motion": "stretches C–H"}, {"frequency_cm-1": 3134, "symmetry": "B2 (∥ b)", "relative_intensity": 3, "raman_active": true, "kinetic_energy": "H 91%", "motion": "stretches C–H"}, {"frequency_cm-1": 3134, "symmetry": "A", "relative_intensity": null, "raman_active": true, "kinetic_energy": "H 91%", "motion": "stretches C–H"}, {"frequency_cm-1": 3323, "symmetry": "B1 (∥ c)", "relative_intensity": 19, "raman_active": true, "kinetic_energy": "H 96%", "motion": "stretches N–H symmetrically"}, {"frequency_cm-1": 3325, "symmetry": "B3 (∥ a)", "relative_intensity": 34, "raman_active": true, "kinetic_energy": "H 96%", "motion": "stretches N–H symmetrically"}, {"frequency_cm-1": 3370, "symmetry": "A", "relative_intensity": null, "raman_active": true, "kinetic_energy": "H 96%", "motion": "stretches N–H symmetrically"}, {"frequency_cm-1": 3371, "symmetry": "B2 (∥ b)", "relative_intensity": 7, "raman_active": true, "kinetic_energy": "H 96%", "motion": "stretches N–H symmetrically"}, {"frequency_cm-1": 3455, "symmetry": "B3 (∥ a)", "relative_intensity": 12, "raman_active": true, "kinetic_energy": "H 90%", "motion": "stretches N–H antisymmetrically"}, {"frequency_cm-1": 3456, "symmetry": "B1 (∥ c)", "relative_intensity": 19, "raman_active": true, "kinetic_energy": "H 90%", "motion": "stretches N–H antisymmetrically"}, {"frequency_cm-1": 3459, "symmetry": "A", "relative_intensity": null, "raman_active": true, "kinetic_energy": "H 90%", "motion": "stretches N–H antisymmetrically"}, {"frequency_cm-1": 3463, "symmetry": "B2 (∥ b)", "relative_intensity": 100, "raman_active": true, "kinetic_energy": "H 90%", "motion": "stretches N–H antisymmetrically"}]}, "structure": {"cell": {"a": 6.623, "b": 18.414, "c": 8.37}, "sites": [["N", "8c", 0.1401, 0.0604, 0.3333], ["H", "4a", 0.2567, 0, 0], ["H", "4b", 0, 0.1524, 0.25], ["H", "4b", 0, 0.8132, 0.25], ["H", "8c", 0.1586, 0.0054, 0.3275], ["H", "8c", 0.1954, 0.2101, 0.0503], ["H", "8c", 0.237, 0.0911, 0.3996], ["Y", "4b", 0, 0.3568, 0.25], ["C", "4a", 0.4234, 0, 0], ["C", "4b", 0, 0.0933, 0.25], ["C", "4b", 0, 0.873, 0.25], ["C", "8c", 0.2297, 0.2565, 0.971], ["O", "8c", 0.0141, 0.4495, 0.0699], ["O", "8c", 0.1651, 0.0951, 0.7738], ["O", "8c", 0.1748, 0.3183, 0.0161], ["O", "8c", 0.1787, 0.2559, 0.3426]], "relaxed_in": "r²SCAN+rVV10", "starting_structure": "a measured one from the Crystallography Open Database"}, "ground_state": {"method": "r²SCAN+rVV10", "program": "dft", "energy_above_hull_meV_per_atom": 124, "magnetic_order": "none"}, "notes_on_the_results": {"notes": ["The second strongest line, at 1625 cm⁻¹, is 99% as strong as the strongest, so a small error could make them change places.", "The Born charges, as means over directions and each element's atoms, are −0.96 for N, 0.24 for H, 4.21 for Y, 1.49 for C and −1.49 for O. A line's dipole needn't follow from the mean Born charges, since their principal values run from −1.59 to −0.54 for N, from −0.28 to 0.91 for H, from 0.22 to 3.54 for C and from −3.17 to −0.59 for O.", "The lowest vibration at Γ, at 33 cm⁻¹, is too near zero to tell whether the crystal would distort.", "The stiffness against its softest strain is too small, or too uncertain, to tell whether the structure is mechanically stable."]}, "run_times": {"this_property": ["r²SCAN+rVV10 finite-difference Γ-point phonons with their ground state (50 atoms, 24 k-points): 11 min on 16 vCPUs (Intel Xeon).", "r²SCAN DFPT permittivity and Born charges with their ground state (50 atoms, 24 k-points, further k-points of its own for the field's response): 29 s on 16 vCPUs (Intel Xeon).", "Together these used 3.0 vCPU-hours."]}}